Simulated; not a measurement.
{"formula": "MgZnSe2", "space_group": "Cm", "property": "Seebeck coefficient against doping and temperature", "of": {"carriers": "holes"}, "method": {"name": "Boltzmann equation at a constant relaxation time, on HSE06's bands with spin–orbit coupling, as our own script fitted them to its levels and r²SCAN's", "program": "The DFT code and BoltzTraP2 26.3.1"}, "notes": ["BoltzTraP2 interpolated the bands from 244 k-points that symmetry leaves distinct, and misses further points near the edges by about 1 meV.", "Each mass is that of one parabolic band with as many holes and the same conductivity or Seebeck coefficient.", "The values without an axis are for grains of all orientations side by side. In so low a symmetry the axes are the conductivity's principal ones, which are found anew at each doping and temperature.", "While one sign of carrier conducts, the coefficient depends on how the relaxation time changes with energy, and not on its length. The second set of values has scattering in proportion to the density of states, which in doped crystals missed measurements by more, nearly always falling short, and sometimes had the wrong sign.", "Doping only moves the Fermi level in the static crystal's bands, which is crude at 10²¹ per cm³. Phonon drag and polarons are left out, and whether the crystal can be so doped or so heated isn't calculated.", "The remaining notes are on the crystal's structure and ground state.", "The gap in r²SCAN+rVV10 is typically 20 to 30% too narrow, by our tests."], "caution": "Some of these results are doubtful; see the notes after them.", "structure": {"cell": {"a": 13.558, "b": 4.078, "c": 7.106, "beta": 99.82}, "sites": [["Mg", "2a", 0, 0, 0], ["Mg", "2a", 0.2461, 0, 0.7402], ["Zn", "2a", 0.4944, 0, 0.492], ["Zn", "2a", 0.7483, 0, 0.2495], ["Se", "2a", 0.1913, 0, 0.0683], ["Se", "2a", 0.4371, 0, 0.8005], ["Se", "2a", 0.6781, 0, 0.5452], ["Se", "2a", 0.932, 0, 0.3161]], "relaxed_in": "r²SCAN+rVV10", "starting_structure": "a calculated one from the Alexandria database"}, "values": {"net_doping_per_cm3": [1e+18, 1e+19, 1e+20, 1e+21], "seebeck_coefficient_microvolt_per_K": {"300 K": [541, 345, 165, 53], "600 K": [643, 446, 254, 100], "900 K": [705, 507, 312, 141]}, "seebeck_coefficient_with_scattering_by_density_of_states_microvolt_per_K": {"300 K": [464, 273, 112, 19], "600 K": [572, 375, 188, 47], "900 K": [631, 434, 240, 79]}, "seebeck_coefficient_by_axis_microvolt_per_K": {"best conducting": {"300 K": [534, 338, 162, 55], "600 K": [642, 444, 254, 106], "900 K": [708, 510, 316, 149]}, "second": {"300 K": [540, 345, 165, 54], "600 K": [643, 446, 254, 105], "900 K": [707, 510, 315, 146]}, "third": {"300 K": [553, 356, 170, 49], "600 K": [646, 448, 254, 87], "900 K": [696, 498, 302, 122]}}, "conductivity_over_relaxation_time_1e18_per_ohm_m_s": {"300 K": [0.03, 0.29, 2.9, 24], "600 K": [0.027, 0.27, 2.7, 23], "900 K": [0.025, 0.25, 2.4, 22]}, "conductivity_over_relaxation_time_by_axis_1e18_per_ohm_m_s": {"best conducting": {"300 K": [0.034, 0.34, 3.2, 27], "600 K": [0.03, 0.3, 3.0, 26], "900 K": [0.028, 0.28, 2.7, 25]}, "second": {"300 K": [0.03, 0.3, 2.9, 25], "600 K": [0.027, 0.27, 2.7, 24], "900 K": [0.025, 0.25, 2.5, 22]}, "third": {"300 K": [0.024, 0.25, 2.5, 22], "600 K": [0.024, 0.24, 2.3, 20], "900 K": [0.021, 0.21, 2.1, 18]}}, "fermi_level_below_the_valence_band_top_eV": {"300 K": [-0.09, -0.03, 0.05, 0.22], "600 K": [-0.25, -0.13, 0.0, 0.2], "900 K": [-0.43, -0.25, -0.07, 0.17]}, "conductivity_mass_in_electron_masses": {"300 K": [0.95, 0.96, 0.98, 1.2], "600 K": [1.0, 1.0, 1.1, 1.2], "900 K": [1.1, 1.1, 1.2, 1.3]}, "seebeck_mass_in_electron_masses": {"300 K": [1.4, 1.5, 1.5, 1.8], "600 K": [1.6, 1.6, 1.6, 1.8], "900 K": [1.7, 1.7, 1.7, 1.9]}, "highest_power_factor_over_relaxation_time_1e10_W_per_m_K2_s": {"300 K": 8.2, "600 K": 24, "900 K": 43}, "doping_at_that_power_factor_per_cm3": {"300 K": 2e+20, "600 K": 6e+20, "900 K": 1e+21}, "seebeck_coefficient_at_that_power_factor_microvolt_per_K": {"300 K": 119, "600 K": 132, "900 K": 141}, "gap_of_these_bands_eV": 2.88}, "ground_state": {"method": "r²SCAN+rVV10", "program": "dft", "energy_above_hull_meV_per_atom": 26, "magnetic_order": "none"}, "notes_on_the_results": {"notes": ["The bands are r²SCAN's, corrected by a fit to HSE06's own levels at 48 k-points. Near the edges the fit misses a point that is left out of it by about 2 meV, on average.", "The bands have a gap of 2.88 eV, against a gap of 2.44 eV in r²SCAN with spin–orbit coupling.", "Within 0.3 eV of their top, the valence bands have maxima at Γ (one valley) and at Γ (one valley, 0.02 eV lower).", "The highest power factor is sought among the dopings of 10¹⁷ to 10²¹ per cm³ that give the coefficient the carriers' own sign, and leave the Fermi level within 0.5 eV of the gap. At 900 K it is still rising at one of those limits."], "on_the_method": {"known_error": "In our only tests with gaps over 1 eV in r²SCAN, on three oxides and TiCoSb, whose gaps reach 2.2 eV, it fell short of all 14 measured coefficients, typically by a third."}}, "run_times": {"this_property": ["r²SCAN single point, 2 runs (8 atoms): 10 s (60 k-points) and 20 s (225 k-points) on 4 vCPUs (AMD EPYC).", "r²SCAN single point with band energies, 2 runs (8 atoms, 60 k-points): 9 s (bands at 5 k-points) and 25 s (bands at 108 k-points) on 4 vCPUs (AMD EPYC).", "r²SCAN+SOC single point with band energies, 5 runs (8 atoms, 60 k-points): from 14 s (bands at 15 k-points) to 44 s (bands at 125 k-points) on 16 vCPUs (AMD EPYC), summing to 2.2 min.", "Gaussian-process model of a hybrid's correction to the bands, 3 runs: 2 s each on 4 vCPUs (AMD EPYC), summing to 6 s.", "HSE06+SOC single point with band energies, 2 runs (8 atoms, 16 k-points, light settings): 3.6 min (bands at 18 k-points) and 4.0 min (bands at 23 k-points) on 16 vCPUs (AMD EPYC).", "BoltzTraP2, band interpolation and Boltzmann transport (8 atoms, 16 bands, 244 irreducible k-points): 9 s on 4 vCPUs (AMD EPYC).", "BoltzTraP2, band interpolation and search for valleys (8 atoms, 16 bands, 244 irreducible k-points): 5 s on 4 vCPUs (AMD EPYC).", "Together these used 2.7 vCPU-hours."]}}